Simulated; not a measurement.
{"formula": "Ba3MgTa2O9", "space_group": "P-3m1", "property": "the gap and the moments in HISS, a hybrid with two range separations", "method": {"name": "a middle-range hybrid, starting from the crystal as relaxed in r²SCAN", "program": "dft", "run_in": "HISS", "in_general": "HISS has exact exchange only at middle range (Lucero et al., 2012). Spin–orbit coupling and zero-point motion are left out. Allowing for those, in our tests it usually beat HSE06 in main-group semiconductors above 1.5 eV (tetrahedral ones mostly within 0.3), copper and silver halides, and wide-gap ionic crystals, though there it stays too narrow. Narrower gaps were too wide, and transition-metal oxides' by up to 3 eV. The DFT code gives the levels and the moments, and our own scripts find the band edges among them.", "caveats": ["The authors of HISS fitted its three parameters partly to the band gaps of a small set of solids, and this crystal may have been among them."]}, "notes": ["The DFT code calculated the crystal as relaxed in r²SCAN, with no atom moved, in HISS, which has exact exchange only at middle range, on PBE: at most 36%, where two electrons are 0.8 Å apart, and none where they meet or are far apart."], "values": {"band_gap_by_HISS_in_eV": 5.64, "excess_of_the_least_direct_gap_over_the_band_gap_by_HISS_in_eV": 0.19}, "structure": {"cell": {"a": 5.781, "c": 7.102}, "sites": [["Ba", "1a", 0, 0, 0], ["Ba", "2d", "1/3", "2/3", 0.3363], ["Mg", "1b", 0, 0, 0.5], ["Ta", "2d", "1/3", "2/3", 0.823], ["O", "3e", 0.5, 0, 0], ["O", "6i", 0.1719, 0.8281, 0.6752]], "relaxed_in": "r²SCAN", "starting_structure": "a measured one from the Crystallography Open Database"}, "notes_on_the_results": {"notes": ["Band gap (HISS): 5.64 eV, indirect, from A to Γ. The least direct gap is 5.83 eV, at Γ. r²SCAN's own gap is 3.89 eV, and its least direct gap is 4.07 eV."]}, "run_times": {"this_calculation": ["HISS single point with band energies (15 atoms, 36 k-points, bands at 2 k-points): 43 s on 16 vCPUs (Intel Xeon)."]}}